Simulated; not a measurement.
{"formula": "Ti4IrPd3", "space_group": "P4/mmm", "property": "relaxed structure and formation energy", "method": {"name": "r²SCAN", "program": "dft", "known_error": "On alloys and other crystals with few anions or none in our tests, it missed measured formation enthalpies by 0.05 eV per atom and volumes by 1.5% on average. Its competing phases and elements may have used any of our builds. Put on one zero, their energies agreed within 0.13 meV per atom in nine of ten, but about one magnetic run in fifty ended in another state."}, "notes": ["A learned potential took the relaxation's first steps, and DFT finished it. No distortion of lower symmetry was looked for, except any that an order of spins or orbitals brings, so the crystal may be unstable against one.", "The values with spin–orbit coupling rest on a further run, with no atom moved and the spins started along c. All the others leave it out.", "The hull is built from a list of measured and predicted phases of these elements, in the same method. Most of those were relaxed by a learned potential and then loosely by DFT, which in a few left the potential's cell as it was.", "In our tests the cohesive energies of 22 transition metals missed by 0.4 eV per atom on average, and a compound carries its elements' errors in proportion.", "The states at the Fermi level are averaged over about 0.1 eV.", "A label such as Ti1 counts that element's sites, in the structure's order.", "The formation energy is relative to ω-Ti (lower in r²SCAN than its usual form), fcc Ir and fcc Pd (ferromagnetic in r²SCAN, unlike the real metal; the moments lower that metal by about 10 meV per Pd atom).", "Our list of phases has no other structure of this formula, so none was compared.", "r²SCAN can give a metal moments that are too large, or that the real one lacks, and can choose the wrong order."], "structure": {"cell": {"a": 2.862, "c": 14.987}, "sites": [["Ti", "2g", 0, 0, 0.1175], ["Ti", "2g", 0, 0, 0.3738], ["Ir", "1c", 0.5, 0.5, 0], ["Pd", "1d", 0.5, 0.5, 0.5], ["Pd", "2h", 0.5, 0.5, 0.2462]], "relaxed_in": "r²SCAN", "before_relaxation": {"source": "a calculated one from the Alexandria database", "space_group": "P4/mmm", "cell": {"a": 2.875, "c": 15.052}, "sites": [["Ti", "2g", 0, 0, 0.1172], ["Ti", "2g", 0, 0, 0.3735], ["Ir", "1c", 0.5, 0.5, 0], ["Pd", "1d", 0.5, 0.5, 0.5], ["Pd", "2h", 0.5, 0.5, 0.2464]]}}, "values": {"formation_energy_eV_per_atom": -0.648, "energy_above_hull_meV_per_atom": 30, "cohesive_energy_eV_per_atom": 5.42, "band_gap_eV": 0.0, "states_at_fermi_level_per_eV_per_atom": 0.79, "unenhanced_sommerfeld_coefficient_mJ_per_K2_per_mol_of_atoms": 1.87, "density_g_per_cm3": 9.51, "volume_Å3_per_atom": 15.34, "magnetic_order": "antiferromagnetic", "kind_of_order_is_decided_in_this_method": true, "net_moment_μB_per_formula_unit": 0.0, "formation_energy_with_spin_orbit_eV_per_atom": -0.646, "band_gap_with_spin_orbit_eV": 0.0, "states_at_fermi_level_with_spin_orbit_per_eV_per_atom": 0.8, "dimensions_of_bonding": 3, "is_polar": false, "nearest_neighbours_Å": {"Ti–Ir": 2.68, "Ti–Pd": 2.77}, "neighbours": {"Ti1": "4 Ir at 2.68 Å, 4 Pd at 2.80 Å and 4 Ti at 2.86 Å [cuboctahedron]", "Ti2": "8 Pd (4 at 2.77 and 4 at 2.78 Å) and 4 Ti at 2.86 Å [cuboctahedron]", "Ir": "8 Ti at 2.68 Å and 4 Ir at 2.86 Å [cuboctahedron]", "Pd1": "8 Ti at 2.77 Å and 4 Pd at 2.86 Å [cuboctahedron]", "Pd2": "8 Ti (4 at 2.78 and 4 at 2.80 Å) and 4 Pd at 2.86 Å [cuboctahedron]"}, "shortest_distances_of_other_pairs_Å": {"Ir–Pd": 3.69}, "lowest_mixture_of_other_formulas": [{"formula": "Ti2Pd3", "space_group": "Cmcm", "share_of_atoms": 0.625, "formation_energy_eV_per_atom": -0.616, "structure_is_from": "the Materials Project"}, {"formula": "Ti2Ir", "space_group": "I4/mmm", "share_of_atoms": 0.375, "formation_energy_eV_per_atom": -0.781, "structure_is_by_analogy": true}], "energy_above_that_mixture_meV_per_atom": 30}, "run_times": {"relaxation_and_ground_state": ["The learned potential PET-MAD, first guess at the structure, which DFT may not use (8 atoms): 10 s on 4 vCPUs (AMD EPYC).", "r²SCAN single point, 15 runs: from 6 s (8 atoms, 64 k-points, spin-polarised) to 63 s (8 atoms, 864 k-points, spin-polarised) on 4 vCPUs (Intel Xeon), summing to 8.0 min.", "r²SCAN single point, 5 runs (16 atoms, 144 k-points, spin-polarised, light settings): 10 to 27 s each on 16 vCPUs, summing to 83 s.", "r²SCAN relaxation, 2 runs (8 atoms, spin-polarised): 15 s (864 k-points, 4 steps) and 19 s (324 k-points, 5 steps) on 16 vCPUs.", "r²SCAN single point, 8 runs (16 atoms, 144 k-points, spin-polarised, light settings): 49 s to 1.8 min each on 4 vCPUs (Intel Xeon), summing to 10 min.", "r²SCAN single point, 3 runs (16 atoms, 144 k-points, spin-polarised, light settings): 21 to 24 s each on 16 vCPUs (AMD EPYC), summing to 67 s.", "r²SCAN single point with band energies (8 atoms, 864 k-points, bands at 175 k-points, spin-polarised): 54 s on 16 vCPUs (Intel Xeon).", "r²SCAN single point with density of states (8 atoms, 162 k-points, 1,296-point k-mesh for the density of states, spin-polarised): 14 s on 16 vCPUs (AMD EPYC).", "r²SCAN+SOC single point with density of states (8 atoms, 162 k-points, 1,296-point k-mesh for the density of states): 41 s on 16 vCPUs (Intel Xeon).", "Together these used 2.5 vCPU-hours."]}}